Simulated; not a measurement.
{"formula": "Ca2Ni2Sn", "space_group": "C2/c", "property": "Mössbauer parameters", "of": {"nucleus": "119Sn"}, "method": {"name": "r²SCAN", "program": "dft", "known_error": "In our tests its isomer shifts missed 27 measured ones by 0.12 mm/s on average, and its splittings were typically a quarter off, and too large for tin(II)."}, "notes": ["The parameters are for atoms at rest. Velocities are for the γ ray of 23.87 keV. The splitting has the sign of eQVzz, for the excited level's tabulated quadrupole moment Q of −132 mb (Stone, IAEA, INDC(NDS)-0833, 2021).", "The isomer shift is against CaSnO₃ or SnO₂, from the density at the nucleus by a straight line that is fitted to the measured shifts of 27 sites. How well it ranks similar crystals hasn't been tested.", "Spin–orbit coupling is left out, which can move the gradients at and beside Sn. In our tests it moved some heavy elements' by next to nothing, and Bi's in Bi₂Se₃ by over half."], "values": {"sites": {"Sn": {"isomer_shift_mm_per_s": 1.73, "quadrupole_splitting_mm_per_s": 0.41, "Vzz_1e21_V_per_m2": -4.96, "asymmetry": 0.17, "Vzz_axis": "at 18° to its shortest bond (to Ni)"}}}, "structure": {"cell": {"a": 9.527, "b": 5.638, "c": 7.882, "beta": 102.62}, "sites": [["Ca", "8f", 0.1487, 0.137, 0.1479], ["Ni", "8f", 0.1397, 0.3564, 0.5001], ["Sn", "4e", 0, 0.6264, 0.25]], "relaxed_in": "r²SCAN", "starting_structure": "a calculated one from the Alexandria database"}, "ground_state": {"method": "r²SCAN", "program": "dft", "energy_above_hull_meV_per_atom": 93, "magnetic_order": "none"}, "notes_on_the_results": {"notes": ["By Löwdin's projections, Sn's valence shell holds 1.44 s and 3.37 p electrons, of which the p orbital along the axis of Vzz holds 1.12 electrons, and the two across it 1.13 each on average. These counts move charge from anions to cations, so they compare only between sites with like neighbours, and to about 0.03 electron. In our tests an imbalance of under 0.2 electron followed the gradient poorly. In a few test crystals an s electron was worth about +3.6 mm/s of shift, and a p electron −0.4."]}, "run_times": {"this_property": ["r²SCAN single point with electric field gradients, 2 runs (10 atoms): 25 s (968 k-points) and 30 s (1,920 k-points) on 16 vCPUs (AMD EPYC).", "r²SCAN single point (10 atoms, 480 k-points): 16 s on 16 vCPUs (AMD EPYC).", "Together these used 19 vCPU-minutes."]}}